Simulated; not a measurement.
{"formula": "ZrNiAuAl", "space_group": "P6_3mc", "property": "Bader charges", "method": {"name": "r²SCAN, with Bader's analysis of the density", "program": "our DFT code", "known_error": "In our tests on over 100 crystals, our DFT code's and VASP's mean charges of an element differed by 0.01 e in the median, and by about 0.3 e at most, in perchlorates, where our DFT code's match a calculation with all the electrons."}, "notes": ["A Bader charge is not an oxidation state: in a salt it's usually smaller, and in an alloy it also counts how the atoms share the space.", "Our own script averages the atoms' charges, and gives any maximum of the density on a bond between two like atoms of a non-metal or metalloid to those atoms.", "Electrons between the atoms, as in an electride, count as an atom's unless the density has a maximum there.", "The values leave out spin–orbit coupling."], "caution": "The crystal's structure or ground state is in some doubt; see the notes after the results.", "structure": {"cell": {"a": 4.255, "c": 8.377}, "sites": [["Zr", "2b", "1/3", "2/3", 0], ["Ni", "2b", "1/3", "2/3", 0.3355], ["Au", "2b", "1/3", "2/3", 0.6654], ["Al", "2a", 0, 0, 0.2754]], "relaxed_in": "r²SCAN", "starting_structure": "a calculated one from the Open Quantum Materials Database"}, "values": {"mean_charges_e": {"Zr": 1.73, "Ni": -1.26, "Au": -2.05, "Al": 1.58}, "mean_basin_volumes_Å3": {"Zr": 13.8, "Ni": 17.6, "Au": 25.6, "Al": 8.7}}, "ground_state": {"method": "r²SCAN", "program": "our DFT code", "energy_above_hull_meV_per_atom": 35, "magnetic_order": "ferromagnetic", "kind_of_order_is_decided_in_this_method": false}, "notes_on_the_results": {"notes": ["The remaining notes are on the crystal's structure and ground state.", "The magnetic order is undecided, since the lowest states are too close to rank with confidence. DFT often gives a metal weak moments that the real one lacks, so this one's may not be real."]}, "run_times": {"this_property": ["Our DFT code, r²SCAN single point with Bader charges (8 atoms, 864 k-points, spin-polarised): 2.1 min on 4 vCPUs (Intel Xeon)."]}}